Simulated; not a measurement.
{"formula": "La4Ga3Al", "space_group": "Pmm2", "property": "magnetic moments under pressure", "method": {"name": "r²SCAN, from cells of slightly less and more volume with the shape and atoms relaxed, at 0 K", "program": "dft", "known_error": "In our tests of r²SCAN on three strongly magnetic metals, the net moment's fall with pressure was within 12% of the measured one in two of them, but three times too small in YFe₂, and in 29 crystals whose d ln m/d ln V was 1 or more, another meta-GGA found no magnetic order in half, and typically differed by a factor of two in the rest."}, "caution": "The crystal's structure or ground state is in some doubt; see the notes after the results.", "values": {"log_moment_slope_with_log_volume": 0.4, "hydrostatic_bulk_modulus_GPa": 47.2}, "structure": {"cell": {"a": 4.271, "b": 4.624, "c": 11.52}, "sites": [["La", "1a", 0, 0, 0], ["La", "1b", 0, 0.5, 0.4933], ["La", "1c", 0.5, 0, 0.7149], ["La", "1d", 0.5, 0.5, 0.2182], ["Ga", "1a", 0, 0, 0.2909], ["Ga", "1b", 0, 0.5, 0.7858], ["Ga", "1c", 0.5, 0, 0.4233], ["Al", "1d", 0.5, 0.5, 0.9182]], "relaxed_in": "r²SCAN", "starting_structure": "a calculated one from the Alexandria database"}, "ground_state": {"method": "r²SCAN", "program": "dft", "energy_above_hull_meV_per_atom": 9, "magnetic_order": "ferromagnetic", "kind_of_order_is_decided_in_this_method": false}, "notes_on_the_results": {"notes": ["With 2% less and more volume (steps of 0.02 in ln V), and the shape and atoms relaxed, in the same magnetic order, the pressure changes by +0.97 and −0.91 GPa, which is a bulk modulus of 47.2 GPa. Each 1% of volume changes a by 0.30%, b by 0.34% and c by 0.36%.", "The integral of the spin density's size, which is 0.09 μB per atom, changes by −0.79% when squeezed and by +0.80% when stretched, so d ln m/d ln V is 0.40. The net moment changes by −0.003 and +0.002 μB per formula unit.", "The remaining notes are on the crystal's structure and ground state.", "The magnetic order is undecided, since a rougher run with opposed spins, which are slight within the atomic spheres, ended near or below parallel spins and wasn't followed up. DFT often gives a metal weak moments that the real one lacks, so this one's may not be real."]}, "run_times": {"this_property": ["r²SCAN relaxation in a fixed cell, 6 runs (8 atoms, 384 k-points, spin-polarised): from 43 s (2 steps) to 2.3 min (3 steps) on 16 vCPUs, summing to 7.8 min."]}}